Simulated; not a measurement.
{"formula": "Sr6P3F", "space_group": "Cmc2_1", "property": "orbital make-up of the electronic states", "method": {"name": "r²SCAN+rVV10, with Löwdin's projections of the states", "program": "our DFT code", "known_error": "In our tests on 61 crystals, our DFT code and VASP agreed within 0.05 eV on a centre and 1 point on a share nine times in ten, but another choice of orbitals often changes a share by 10 to 60% of itself, and typically moves a centre by 0.1 eV, or by 0.3 for an early metal's d and 0.7 for a metal's p."}, "notes": ["Our DFT code projects the states on free atoms' orbitals, made orthogonal by Löwdin's method, and our own script averages over energy, so counts and shares are approximate.", "A shell's centre is the mean energy of the middle 80% of its filled states, over all its element's atoms, and its marks are the means around their 10% and 90% points. Its count includes its share of the bonds, so a formally empty shell has one too.", "What a shell has below the lowest energy that is counted, as in the 2s bands of N, O and F, is left out, so its count can be short.", "Energies are from the Fermi level, and states are counted down to −12 eV. A shell may have gaps between its marks, so its centre is a mean and needn't be a level. Weight in a distant band can pull a mark far out, and the centre too.", "Densities of states are of both spins, and are converged to about 5%, except beside narrow peaks and in dips. Those at the Fermi level are averaged over about 0.1 eV, so beside a steep edge they take in its tail.", "The rest of the states lies in shells that aren't named, such as most elements' outer s, or in no orbital, as between the atoms. Most metals' empty p shells aren't projected on, so their neighbours' counts and shares take in part of that weight.", "The empty d shell of Sr is projected on for the shares, and not for the counts.", "The d shell of Sr is wide enough to take in part of the neighbours' states, so its weight at the Fermi level can be too high.", "The remaining notes are on the crystal's structure and ground state.", "r²SCAN+rVV10 can give a metal moments that are too large, or that the real one lacks, and can choose the wrong order."], "caution": "The crystal's structure or ground state is in some doubt; see the notes after the results.", "structure": {"cell": {"a": 11.817, "b": 14.739, "c": 7.155}, "sites": [["Sr", "4a", 0, 0.041, -0.0035], ["Sr", "4a", 0, 0.2213, 0.5], ["Sr", "8b", 0.1601, 0.2698, 0.0145], ["Sr", "8b", 0.1625, 0.4786, 0.5179], ["P", "4a", 0, 0.3878, 0.2371], ["P", "8b", 0.1758, 0.1077, 0.294], ["F", "4a", 0, 0.1928, 0.8528]], "relaxed_in": "r²SCAN+rVV10", "starting_structure": "a calculated one from the Alexandria database"}, "values": {"filled_shells": {"P 3p": {"electrons_per_atom": 4.9, "centre_eV": -2.54, "lower_mark_eV": -3.3, "upper_mark_eV": -2.0}, "F 2p": {"electrons_per_atom": 5.8, "centre_eV": -7.84, "lower_mark_eV": -7.9, "upper_mark_eV": -7.8}}, "states_at_the_fermi_level_per_eV_per_atom": 0.33, "mean_states_per_eV_per_atom_in_ranges_from_the_fermi_level": {"−1.5 to 0 eV": 0.13, "−0.3 to 0 eV": 0.38, "0 to 0.3 eV": 0.34, "0 to 1.5 eV": 0.62}, "shares_at_the_fermi_level_percent": {"Sr 4d": 62, "P 3p": 12, "F 2p": 1, "the rest": 25}, "states_at_the_fermi_level_per_eV_per_atom_of_its_element": {"Sr 4d": 0.34, "P 3p": 0.13, "F 2p": 0.029}}, "ground_state": {"method": "r²SCAN+rVV10", "program": "our DFT code", "energy_above_hull_meV_per_atom": 103, "magnetic_order": "ferromagnetic", "kind_of_order_is_decided_in_this_method": false}, "notes_on_the_results": {"notes": ["Within 1.5 eV of the Fermi level the density of states, per eV and atom and averaged over about 0.1 eV, is highest (0.84) at +0.75 eV. Unaveraged, it is under 0.002, as in a gap or a very light band, from about −1.88 to −1.28 eV.", "The remaining notes are on the crystal's structure and ground state.", "The magnetic order is undecided, since the lowest states are too close to rank with confidence."]}, "run_times": {"this_property": ["Our DFT code, r²SCAN+rVV10 single point with density of states, 2 runs (20 atoms, 80 k-points, 441-point k-mesh for the density of states, spin-polarised): 4.4 to 6.2 min each on 16 vCPUs.", "Of these, the runs added for the analysis of the shells (methods run: r²SCAN+rVV10) used 70 vCPU-minutes.", "Of these, the runs added for the analysis of the Fermi level (methods run: r²SCAN+rVV10) used 99 vCPU-minutes.", "A calculation may also rest on runs that weren't added for it."]}}